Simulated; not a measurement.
{"material": "amorphous SiO₂/largely crystalline HfO₂ with an oxide layer of 50% Na and 50% Zr", "family": "dipole layers between amorphous silica and largely crystalline hafnia", "design": {"dopant": "Zr", "codopant": "Na", "share": 50}, "added_cations_1e14_per_cm2": {"Na": 3.63, "Zr": 3.63}, "method": "Learned potentials made this structure. NEP89 quenched the two films, and PET-MAD relaxed them, and then, with every mass set to 25 u, melted the middle of the stack at 5000 K, held it at 3200 K for 4.5 ps, cooled it to 1400 K in 9 ps and then to 100 K, and relaxed it. r²SCAN at 500 eV (PAW, Γ point, dipole correction) then relaxed it for up to 12 steps, towards 0.12 eV/Å. Atoms tagged 0 stayed where the potentials put them, and those tagged 2 moved as one body. The undoped stacks' and crystalline oxides' values were calculated beforehand in the DFT code, with the same PAW files. A threshold shift is the vacuum step of a blank, which is the same stack with a layer of HfO₂, less this stack's.", "check_against_measurements": "This method missed its check: for six elements, differences between mean shifts were 0.32 V off, where 0.25 was allowed and predicting no change gives 0.44. That supports a large change's direction, and not its size. The other quantities are unchecked. No measured shift was compared for Na. No measured shift was compared for Zr.", "limits": "There is no silicon channel, gate metal or fixed charge, and the layer was put at the interface by hand. The potentials have no explicit long-range electrostatics. PET-MAD's energies favour large dipoles more than r²SCAN's do, so it probably exaggerates differences between layers. The slab's free faces can set its gap. The melt's height is fixed by an assumed volume for each oxide, which the added thickness mostly repeats.", "note": "This is one small glass. Its step scatters from glass to glass by 0.6 to 1.2 V, depending on the layer, so only the mean of many is a prediction. A state's shares are as the DFT code divides it among the atoms, and another division would give other shares.", "zero_of_the_shifts": "The blank only adds HfO₂ to HfO₂, which should shift nothing, yet its vacuum step lies 0.26 ± 0.05 V from that of the stack with no layer, for an unknown cause. So the zero of these shifts is unsure by about that much, and those from the blank were mostly more negative than the measured ones.", "threshold_shift_of_all_cells_V": {"mean": -0.966, "standard_error": 0.083, "cells": 127, "mean_from_the_stack_with_no_layer": -0.701}, "r2SCAN": {"vacuum_step_hafnia_less_silica_eV": -0.497, "slab_gap_eV": 4.101, "highest_filled_state_shares": {"O": 0.95, "Si": 0.0, "Hf": 0.03, "Zr": 0.01, "Na": 0.01}, "lowest_empty_state_shares": {"O": 0.49, "Si": 0.06, "Hf": 0.1, "Zr": 0.3, "Na": 0.05}, "threshold_shift_V": -0.793, "largest_force_left_eV_per_angstrom": 0.623, "dopants": {"Na": {"effective_coordination_number": 3.53, "oxygen_bond_angstrom": 2.384, "share_of_its_oxygens_on_Si": 0.08, "share_of_its_oxygens_on_Hf": 0.83}, "Zr": {"effective_coordination_number": 4.88, "oxygen_bond_angstrom": 2.06, "share_of_its_oxygens_on_Si": 0.12, "share_of_its_oxygens_on_Hf": 0.82}}, "Si_O_Si_bridges": 46, "oxygens_on_one_Si": 4, "O_O_bonds": 0}, "structure_from_the_learned_potentials": {"cell_angstrom": [10.5, 10.5, 29.0], "elements": "O Si O Si O O O Si Si Si Si O O O O O O O Si O O O O O O O O Si Si O O O Si Si Si Si O O O O O Si O Si Si O O Si O O O Si Si Si O O Si O O O O O O O O O O Si Si O O Si O O O Hf Hf O O O O Hf Hf O O Hf O O O Hf Hf O Hf O O O O O O Hf Hf Hf O Hf Hf O O O O O O O O O Hf Hf Hf O O O O Hf Hf O O O Hf O O Hf O Hf Hf O Hf O O O O Hf O O O O Zr Na O O Zr O O Na O O O Zr O O O Zr Na Na", "tags": "000111001000100001110011001000101100001100001110000111111100111110111110122111221122221221111121112222111211111111122221222222111121212122122222111111111111111111", "positions_angstrom": [[5.39, 8.342, 5.947], [2.246, 3.444, 6.031], [2.34, 6.485, 8.015], [3.54, 9.006, 11.019], [9.122, 5.275, 10.75], [6.263, 9.511, 12.821], [1.194, 2.421, 5.313], [0.856, 8.887, 6.529], [8.891, 4.122, 9.657], [4.861, 2.137, 6.645], [2.404, 6.354, 6.386], [0.125, 1.775, 7.638], [9.754, 9.458, 10.618], [1.341, 10.381, 6.092], [5.27, 7.155, 8.262], [6.27, 3.005, 6.657], [5.158, 4.375, 8.506], [3.219, 3.823, 10.01], [1.916, 1.258, 11.211], [5.624, 6.847, 12.9], [3.773, 2.955, 5.738], [7.704, 4.504, 8.541], [8.719, 10.314, 12.878], [3.739, 4.955, 12.327], [3.962, 6.274, 6.017], [1.108, 8.76, 8.127], [2.524, 8.077, 10.196], [6.443, 4.4, 7.51], [5.823, 9.786, 6.561], [7.312, 9.922, 5.972], [7.442, 0.06, 10.565], [1.628, 7.661, 5.791], [5.206, 5.258, 12.982], [6.718, 2.922, 11.446], [0.986, 2.712, 8.618], [5.941, 8.342, 9.118], [6.418, 5.698, 6.518], [5.719, 9.681, 8.189], [2.982, 0.049, 11.088], [0.659, 9.271, 13.171], [4.353, 1.982, 8.196], [0.433, 1.247, 6.135], [5.031, 0.62, 6.087], [8.786, 10.09, 6.524], [10.176, 9.999, 12.148], [5.024, 8.709, 10.406], [3.724, 8.607, 12.576], [1.553, 7.498, 9.028], [9.752, 8.802, 6.261], [9.444, 0.815, 5.673], [1.853, 4.984, 5.696], [2.671, 4.078, 11.501], [0.06, 5.917, 11.151], [5.156, 8.377, 13.312], [0.473, 0.936, 11.903], [2.434, 2.554, 12.11], [7.261, 0.116, 12.18], [5.482, 2.58, 10.465], [0.121, 3.906, 9.266], [8.699, 10.322, 8.14], [7.545, 8.26, 9.432], [6.311, 4.282, 12.257], [5.014, 4.983, 14.567], [0.391, 6.758, 9.815], [1.62, 1.733, 9.715], [2.088, 3.343, 7.63], [1.246, 4.826, 11.509], [8.436, 9.652, 9.628], [4.514, 3.153, 9.306], [8.124, 2.986, 10.584], [6.834, 1.665, 12.498], [5.295, 6.881, 6.661], [0.604, 6.02, 17.869], [7.74, 0.518, 23.683], [7.412, 9.268, 21.869], [4.477, 5.619, 19.37], [10.062, 9.327, 19.473], [0.865, 7.604, 19.955], [10.181, 0.522, 23.632], [4.883, 9.274, 21.673], [9.734, 7.97, 15.248], [9.862, 6.206, 14.339], [1.049, 4.017, 22.158], [2.489, 4.016, 23.685], [4.93, 7.522, 23.631], [8.886, 5.768, 23.258], [0.464, 4.702, 14.819], [7.74, 4.017, 23.687], [2.162, 2.267, 21.87], [10.328, 2.193, 19.512], [7.331, 7.484, 18.443], [5.928, 9.279, 18.115], [7.269, 4.03, 18.328], [6.062, 0.456, 20.046], [2.49, 0.516, 23.684], [7.273, 7.577, 16.358], [1.08, 2.049, 17.932], [0.894, 0.425, 19.993], [7.412, 2.269, 21.871], [3.634, 5.767, 23.259], [3.635, 9.266, 23.258], [6.299, 4.019, 22.159], [7.107, 4.03, 16.337], [10.135, 5.956, 19.559], [2.088, 7.363, 17.987], [2.162, 9.268, 21.87], [0.444, 4.075, 20.017], [6.036, 7.537, 20.012], [8.882, 0.55, 19.614], [8.534, 9.313, 17.824], [6.69, 0.194, 16.16], [6.114, 4.077, 20.017], [4.117, 1.177, 17.408], [3.472, 9.054, 17.84], [4.639, 2.15, 19.505], [1.048, 0.518, 22.159], [8.886, 2.268, 23.26], [10.181, 4.023, 23.628], [10.135, 2.275, 21.674], [8.844, 7.708, 19.77], [7.74, 7.517, 23.684], [1.05, 7.518, 22.156], [8.885, 9.267, 23.259], [2.49, 7.516, 23.682], [10.134, 9.277, 21.672], [10.133, 5.776, 21.673], [4.549, 9.099, 19.65], [3.611, 3.797, 19.409], [0.86, 9.331, 17.848], [4.644, 9.912, 16.44], [2.162, 5.766, 21.87], [2.203, 0.437, 18.035], [6.299, 7.518, 22.158], [3.468, 0.449, 19.714], [6.299, 0.517, 22.158], [8.861, 2.85, 18.362], [7.412, 5.767, 21.872], [10.181, 7.523, 23.629], [2.606, 10.41, 15.835], [3.635, 2.267, 23.26], [4.884, 2.273, 21.676], [4.93, 4.022, 23.631], [4.93, 0.519, 23.63], [4.883, 5.776, 21.674], [7.253, 0.503, 18.424], [0.426, 2.769, 13.653], [9.928, 0.03, 15.624], [4.966, 8.593, 14.891], [6.554, 5.774, 15.705], [7.989, 5.713, 14.363], [3.4, 5.918, 17.676], [2.704, 5.516, 15.5], [8.457, 5.662, 18.483], [1.883, 7.61, 15.916], [6.228, 2.243, 18.178], [8.352, 9.403, 15.801], [3.464, 7.397, 19.747], [6.01, 5.832, 17.925], [10.311, 6.729, 12.489], [1.024, 9.255, 15.242], [5.679, 2.404, 15.898], [0.222, 3.949, 16.938]]}, "structure_after_r2SCAN": {"cell_angstrom": [10.5, 10.5, 29.0], "elements": "O Si O Si O O O Si Si Si Si O O O O O O O Si O O O O O O O O Si Si O O O Si Si Si Si O O O O O Si O Si Si O O Si O O O Si Si Si O O Si O O O O O O O O O O Si Si O O Si O O O Hf Hf O O O O Hf Hf O O Hf O O O Hf Hf O Hf O O O O O O Hf Hf Hf O Hf Hf O O O O O O O O O Hf Hf Hf O O O O Hf Hf O O O Hf O O Hf O Hf Hf O Hf O O O O Hf O O O O Zr Na O O Zr O O Na O O O Zr O O O Zr Na Na", "tags": "000111001000100001110011001000101100001100001110000111111100111110111110122111221122221221111121112222111211111111122221222222111121212122122222111111111111111111", "positions_angstrom": [[5.39, 8.342, 5.947], [2.246, 3.444, 6.031], [2.34, 6.485, 8.015], [3.54, 8.984, 11.027], [9.146, 5.258, 10.745], [6.3, 9.465, 12.733], [1.194, 2.421, 5.313], [0.856, 8.887, 6.529], [8.918, 4.116, 9.643], [4.861, 2.137, 6.645], [2.404, 6.354, 6.386], [0.125, 1.775, 7.638], [9.799, 9.392, 10.534], [1.341, 10.381, 6.092], [5.27, 7.155, 8.262], [6.27, 3.005, 6.657], [5.158, 4.375, 8.506], [3.254, 3.771, 9.989], [1.93, 1.244, 11.196], [5.731, 6.782, 12.601], [3.773, 2.955, 5.738], [7.704, 4.504, 8.541], [8.797, 10.156, 12.82], [3.823, 4.892, 12.261], [3.962, 6.274, 6.017], [1.108, 8.76, 8.127], [2.537, 8.053, 10.192], [6.443, 4.4, 7.51], [5.823, 9.786, 6.561], [7.312, 9.922, 5.972], [7.503, 0.038, 10.542], [1.628, 7.661, 5.791], [5.343, 5.202, 12.798], [6.814, 2.827, 11.361], [0.986, 2.712, 8.618], [5.941, 8.342, 9.118], [6.418, 5.698, 6.518], [5.719, 9.681, 8.189], [3.0, 0.026, 11.072], [0.839, 9.177, 12.932], [4.353, 1.982, 8.196], [0.433, 1.247, 6.135], [5.031, 0.62, 6.087], [8.786, 10.09, 6.524], [10.267, 9.936, 12.05], [5.023, 8.703, 10.393], [3.791, 8.555, 12.573], [1.553, 7.498, 9.028], [9.752, 8.802, 6.261], [9.444, 0.815, 5.673], [1.853, 4.984, 5.696], [2.708, 4.02, 11.483], [0.112, 5.866, 11.142], [5.277, 8.257, 13.178], [0.478, 0.901, 11.831], [2.521, 2.498, 12.083], [7.344, 0.043, 12.156], [5.552, 2.498, 10.408], [0.121, 3.906, 9.266], [8.699, 10.322, 8.14], [7.548, 8.245, 9.397], [6.436, 4.226, 12.092], [5.218, 4.94, 14.382], [0.394, 6.737, 9.799], [1.638, 1.727, 9.693], [2.088, 3.343, 7.63], [1.317, 4.794, 11.425], [8.463, 9.613, 9.604], [4.553, 3.129, 9.309], [8.207, 2.908, 10.502], [6.935, 1.604, 12.459], [5.295, 6.881, 6.661], [0.833, 6.125, 17.55], [8.118, 0.42, 23.368], [7.79, 9.17, 21.554], [4.786, 5.481, 19.067], [10.433, 9.22, 19.173], [1.223, 7.528, 19.667], [10.558, 0.425, 23.317], [5.261, 9.177, 21.358], [10.103, 7.887, 15.092], [10.094, 6.056, 14.362], [1.427, 3.92, 21.843], [2.867, 3.919, 23.369], [5.308, 7.425, 23.316], [9.263, 5.67, 22.943], [0.743, 4.59, 14.85], [8.118, 3.92, 23.372], [2.54, 2.17, 21.555], [10.659, 2.071, 19.186], [7.65, 7.43, 18.167], [6.24, 9.178, 17.791], [7.583, 3.916, 17.993], [6.473, 0.417, 19.741], [2.868, 0.419, 23.369], [7.662, 7.498, 16.105], [1.355, 1.896, 17.573], [1.277, 0.344, 19.662], [7.79, 2.172, 21.556], [4.012, 5.67, 22.944], [4.013, 9.169, 22.943], [6.677, 3.922, 21.844], [7.32, 4.004, 16.054], [10.431, 5.884, 19.244], [2.435, 7.293, 17.671], [2.54, 9.17, 21.555], [0.745, 3.978, 19.575], [6.398, 7.473, 19.731], [9.289, 0.441, 19.43], [8.876, 9.306, 17.563], [6.97, 0.06, 15.724], [6.427, 3.972, 19.673], [4.416, 1.096, 17.088], [3.78, 8.988, 17.568], [5.005, 2.04, 19.199], [1.426, 0.42, 21.844], [9.264, 2.171, 22.945], [10.558, 3.926, 23.313], [10.512, 2.178, 21.359], [9.186, 7.622, 19.465], [8.118, 7.42, 23.368], [1.428, 7.421, 21.841], [9.263, 9.17, 22.944], [2.867, 7.419, 23.367], [10.512, 9.18, 21.357], [10.511, 5.679, 21.358], [4.899, 8.994, 19.338], [3.914, 3.659, 19.106], [1.193, 9.24, 17.513], [5.006, 9.837, 16.168], [2.54, 5.669, 21.554], [2.55, 0.33, 17.734], [6.677, 7.42, 21.843], [3.851, 0.345, 19.415], [6.677, 0.42, 21.842], [9.032, 2.526, 18.082], [7.79, 5.67, 21.557], [10.559, 7.426, 23.314], [2.919, 10.333, 15.537], [4.013, 2.17, 22.945], [5.262, 2.176, 21.36], [5.308, 3.924, 23.316], [5.308, 0.422, 23.315], [5.261, 5.679, 21.359], [7.71, 0.529, 18.188], [0.409, 2.306, 14.622], [10.218, -0.009, 15.31], [5.243, 8.266, 14.775], [6.745, 5.784, 15.473], [8.21, 5.64, 14.179], [3.598, 5.685, 17.363], [3.074, 5.657, 14.925], [8.748, 5.536, 18.226], [2.284, 7.564, 15.631], [6.522, 2.144, 17.821], [8.665, 9.333, 15.519], [3.833, 7.269, 19.398], [6.286, 5.8, 17.644], [10.44, 6.651, 12.5], [1.34, 9.169, 14.996], [5.969, 2.329, 15.52], [1.864, 4.103, 17.015]]}, "run_times": ["melt and quench of 2 cells with the learned potential PET-MAD, 64 runs (162 atoms): 2,088 to 6,656 s each on 4 vCPUs (AMD EPYC, Intel Xeon).", "r²SCAN relaxation, 127 runs (162 atoms): 109 to 982 s each on 16 vCPUs (AMD EPYC, Intel Xeon).", "HSE06 single point, 4 runs (162 atoms): 477 to 1,001 s each on 16 vCPUs (AMD EPYC, Intel Xeon)."]}